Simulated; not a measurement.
{"formula": "Cd2Ge2As3P", "space_group": "C2", "property": "surface energy and band edges", "of": {"face": "(1 1 0)", "terminations": ["half a plane of As, with Cd at 0.58 Å beneath it as cut", "half a plane of As, with Cd at 0.68 Å beneath it as cut"]}, "method": {"name": "r²SCAN+rVV10 on a slab, with HSE06 for the band edges that are marked so", "program": "dft", "known_error": "In our tests on ten faces, ionisation energies were on average 0.4 eV off in HSE06 and 0.8 in r²SCAN, and up to 1.1 and 1.7 too low (MgO), and seven faces' affinities 0.3 and 0.4 eV off on average, and up to 0.9 and 1.2; the surface energy is untested."}, "notes": ["The cut leaves half of one plane on each side, and a face that ends in a whole plane can have very different values.", "The cut breaks 5.4 Cd–As (2.62 to 2.64 Å), 2.7 Cd–P (2.55 Å) and 2.7 Ge–As (2.43 Å) bonds per nm², for the two new faces together.", "The slab's two sides differ, so its energy and stress are their means, and any pair of numbers is in the order of the terminations.", "The slab is bare and stoichiometric. A learned potential (PET-OMat) chose its cut and starting positions, from which r²SCAN+rVV10 relaxed it, with its middle held. A reconstruction may have been missed."], "caution": "Some of these results are doubtful; see the notes after them.", "structure": {"cell": {"a": 12.538, "b": 5.921, "c": 5.879, "beta": 117.47}, "sites": [["Cd", "4c", 0.1205, 0, 0.8608], ["Ge", "4c", 0.1236, 0.5125, 0.3781], ["As", "2a", 0, 0.2878, 0], ["As", "4c", 0.2505, 0.2608, 0.7244], ["P", "2b", 0, 0.7225, 0.5]], "relaxed_in": "r²SCAN+rVV10", "starting_structure": "a calculated one from the Open Quantum Materials Database", "slab": {"atoms": 64, "thickness_A": 20.9, "surface_cell": {"a": 6.93, "b": 10.88, "gamma": 100.7}}}, "values": {"mean_surface_energy_J_per_m2": 0.8, "ionisation_energy_eV": [4.51, 4.67], "electron_affinity_eV": [4.07, 4.23], "ionisation_energy_hse06_eV": [4.62, 4.79], "electron_affinity_hse06_eV": [3.8, 3.97], "mean_tensile_surface_stress_averaged_over_directions_N_per_m": 1.9, "outer_atoms_move_out_from_slab_middle_A": [{"As": -0.26}, {"As": -0.32}]}, "ground_state": {"method": "r²SCAN+rVV10", "program": "dft", "energy_above_hull_meV_per_atom": 2, "magnetic_order": "none"}, "notes_on_the_results": {"notes": ["Relaxing forms new As–P bonds of 2.42 Å.", "It moves As atoms by up to 1.3 Å, so the values are of a face that has rearranged, and may no longer end as it was cut.", "Another cut of this face, which the learned potential puts about as low or lower, wasn't calculated to the end or failed a check.", "The remaining notes are on the crystal's structure and ground state.", "In r²SCAN+rVV10, a gap as narrow as this crystal's is often half the real one, or less."]}, "run_times": {"this_property": ["The learned potential PET-OMat, first guess at the structure, which DFT may not use (8 atoms): 8 s on 4 vCPUs (Intel Xeon).", "The learned potential PET-OMat, screening and relaxations of candidate slabs, 3 runs (at most 128 atoms): from 54 s (1 face) to 3.7 min (15 faces) on 16 vCPUs, summing to 5.7 min.", "r²SCAN+rVV10 single point, 24 runs: from 19 s (24 atoms, 9 k-points, cell with vacuum) to 5.7 min (64 atoms, 40 k-points, cell with vacuum) on 16 vCPUs (Intel Xeon), summing to 48 min.", "r²SCAN+rVV10 single point, 2 runs (8 atoms, 175 k-points): 43 to 48 s each on 4 vCPUs (Intel Xeon).", "r²SCAN+rVV10 single point, 2 runs: 28 s (8 atoms, 225 k-points) and 73 s (16 atoms, 105 k-points) on 4 vCPUs (Intel Xeon 6975P-C).", "r²SCAN+rVV10 single point, 2 runs: 23 s (16 atoms, 105 k-points) and 26 s (24 atoms, 25 k-points, cell with vacuum) on 16 vCPUs (AMD EPYC).", "r²SCAN+rVV10 single point (24 atoms, 25 k-points, cell with vacuum): 4 s on one H100 GPU.", "r²SCAN+rVV10 relaxation in a fixed cell, 2 runs (24 atoms, 16 k-points, cell with vacuum): 1.7 min (5 steps) and 4.6 min (7 steps) on 4 vCPUs (Intel Xeon).", "r²SCAN+rVV10 relaxation in a fixed cell, 6 runs (cell with vacuum): from 86 s (48 atoms, 8 k-points, 5 steps) to 7.0 min (64 atoms, 12 k-points, 6 steps) on 16 vCPUs (Intel Xeon), summing to 18 min.", "r²SCAN+rVV10 single point with band energies, 4 runs (cell with vacuum): from 2.9 min (40 atoms, 25 k-points, bands at 20 k-points) to 5.2 min (64 atoms, 15 k-points, bands at 17 k-points) on 16 vCPUs (Intel Xeon), summing to 16 min.", "r²SCAN+rVV10 single point with band energies, 2 runs (8 atoms, bands at 1 k-point): 15 s (75 k-points) and 20 s (5×5×5 k-mesh) on 4 vCPUs (Intel Xeon).", "HSE06 single point with band energies (8 atoms, 75 k-points, bands at 2 k-points): 36 s on 16 vCPUs (AMD EPYC).", "HSE06 single point, 4 runs (cell with vacuum): from 2.1 min (24 atoms, 9 k-points) to 12 min (48 atoms, 6 k-points) on 16 vCPUs (Intel Xeon), summing to 21 min.", "Together these used 30 vCPU-hours and 4 s of an H100.", "These runs were for 6 cuts of its faces together."]}}